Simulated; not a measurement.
{"formula": "SrVO3", "space_group": "I4/mcm", "property": "band gap and magnetic moments under pressure", "method": {"name": "r²SCAN+U (U = 1 eV on V), from cells of slightly less and more volume with the shape and atoms relaxed, at 0 K", "program": "dft", "known_error": "In our tests of r²SCAN on nine mostly stiff crystals without moments, the gap's dE/d ln V was on average 1.0 eV from the measured one and its dE/dP 7 meV per GPa, though a soft crystal's error per GPa can be many times that, and those tests say nothing of a magnet's slopes."}, "notes": ["The remaining notes are on the crystal's structure and ground state.", "r²SCAN+U can choose the wrong magnetic order, or give one to a crystal that really has none.", "A U can give moments to a compound with one d electron that really has none, as it does the metal SrVO₃, and VO₂, whose ions really pair.", "With a U, an order of the d orbitals can distort a crystal far more than it really does."], "values": {"gap_slope_with_pressure_meV_per_GPa": null, "gap_slope_with_log_volume_eV": null, "least_direct_gap_slope_with_log_volume_eV": null, "log_moment_slope_with_log_volume": 0.96, "hydrostatic_bulk_modulus_GPa": 174}, "structure": {"cell": {"a": 5.403, "c": 7.871}, "sites": [["Sr", "4a", 0, 0, 0.25], ["V", "4d", 0, 0.5, 0], ["O", "4b", 0, 0.5, 0.25], ["O", "8h", 0.2416, 0.7416, 0]], "relaxed_in": "r²SCAN+U (U = 1 eV on V)", "starting_structure": "a calculated one from the Open Quantum Materials Database"}, "ground_state": {"method": "r²SCAN+U", "program": "dft", "energy_above_hull_meV_per_atom": 0, "band_gap_eV": 0.09, "magnetic_order": "antiferromagnetic"}, "notes_on_the_results": {"notes": ["With 1% less and more volume (steps of 0.01 in ln V), and the shape and atoms relaxed, in the same magnetic order, the pressure changes by +1.75 and −1.74 GPa, which is a bulk modulus of 174 GPa. Each 1% of volume changes a by 0.28% and c by 0.43%.", "The r²SCAN+U gap falls under 0.05 eV, which counts as none, when squeezed, so no slope is given. From the squeezed cell to the stretched one, the conduction bands begin 0.036, 0.090 and 0.137 eV above the top of the valence bands.", "The integral of the spin density's size, which is 0.23 μB per atom, changes by −0.97% when squeezed and by +0.95% when stretched, so d ln m/d ln V is 0.96.", "The remaining notes are on the crystal's structure and ground state.", "The crystal's relaxation began in space group R-3c with 10 atoms in the primitive cell, and didn't keep that symmetry, though it ended within 0.03 Å of some that it had lacked."]}, "run_times": {"this_property": ["r²SCAN+U relaxation in a fixed cell, 11 runs (20 atoms, 392 k-points, spin-polarised): from 71 s (2 steps) to 3.4 min (4 steps) on 16 vCPUs (AMD EPYC), summing to 26 min.", "r²SCAN+U single point with band energies, 3 runs (20 atoms, 392 k-points, spin-polarised): from 62 s (bands at 438 k-points) to 71 s (bands at 276 k-points) on 16 vCPUs (AMD EPYC), summing to 3.4 min.", "Together these used 7.8 vCPU-hours."]}}